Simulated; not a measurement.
{"film": "amorphous In–Zn oxide (In:Zn = 1:5)", "defect": "one added H", "method": "Plane-wave PAW DFT in VASP 6.6.1, with the potentials In_d, Ga_d_GW, Zn, O and H, at 450 eV, in a periodic amorphous cell of about 72 metal atoms, made self-consistent at the one k-point (¼, ¼, ¼). Each run begins with a rough one in PBEsol, which in a charged cell gives a BRMIX warning, as it starts from neutral atoms. Every run is a single point at a structure that r²SCAN relaxed in our DFT code, in a cell that a learned potential had quenched. A defect's structure is a minimum from a search about one site. It needn't be the lowest there, nor its charge the stable one. The cell has one defect for about 100 O, and a uniform background cancels any charge. Its O are matched to the perfect film's by the least movement, which also names any vacant site, and a distance from the defect is from the nearest of that site and its H. r²SCAN and LAK are meta-GGAs, and HSE06 is a screened hybrid. A shift is a core electron's binding energy, as XPS sees it, less its element's mean in the perfect cell. An initial-state shift has no hole, and is that of the depth of r²SCAN's 1s level, for the metals too. A shift with the hole comes from the cost in total energy of taking an electron from one atom's O 1s, In 3d, Ga 2p or Zn 2p shell and out of the cell, while the valence electrons relax, without spin, and the atoms and the other core electrons are held. That cost less the 1s level's depth is set against its mean over eight O, or two atoms of that metal, drawn at random from the perfect cell, and the difference is added to the initial-state shift. A defect's cell is aligned with the perfect one on the levels of the half of the atoms that lie furthest from the defect. The atoms described are any hydroxyl's O, the nearest metal to any H on metal and, where electrons are trapped, the nearby metal or pair of metals whose spheres gain most s electrons in r²SCAN. Beside an H, those must also match the metals that hold the electrons in our DFT code. If that leaves no O or no metal, the most changed one is added, which is that within 4 Å whose 1s level the defect moves most, up or down. In, Ga and Zn count as bonded to O within 2.65, 2.35 and 2.5 Å, and to H within 2.45, 2.2 and 2.25, and H to O within 1.3.", "film's_making": "The film is modelled by 6 cubic, periodic and stoichiometric cells of 150 atoms, with no surface and no hydrogen of their own. A learned potential cooled each from a melt, at 30 K/ps from 1,900 to 700 K, at no pressure. Most compositions were cooled more slowly, but those like this one then tend to crystallise. 2 more of this film's cells were dropped for beginning to crystallise. r²SCAN relaxed the cells to zero pressure, though a cube keeps a shear stress of about 1 GPa, and aged them: it put a vacancy (neutral, and +2) or a proton at each O, or a hydride beside each metal atom, relaxed, undid that and relaxed again, and kept any form that was over 0.04 eV lower with no O–O or metal–metal bond. A wider search can still find lower ones. A sputtered or ALD film isn't made so, and its structure may differ.", "known_errors": "An initial-state shift can have the wrong sign beside a defect: in our first 450 or so defects, r²SCAN's hole added 0.4 to 1.0 eV at a hydroxyl, and took 0.3 to 1.0 eV from a metal with trapped electrons, 0.2 ± 0.1 from a hydride's metal and 0.1 ± 0.2 from an O beside a vacancy. Beside a charged defect that was alone, with no free carriers, the shifts would be roughly 0.2 eV higher for each positive charge and lower for each negative one, which can be 100% of them, and that isn't added. The few drawn atoms leave the zero of the shifts with a hole unsure by about 0.04 eV, or 8% of a shift of 0.5 eV. In five defects' cells, a cutoff of 600 eV or four k-points moved r²SCAN's shifts by at most 0.01 eV, or 2% of their mean size. Between gases, such shifts were within about 5% of those of PySCF with all electrons, though each metal had only two or three gases. No larger cell was tried, and no second code has repeated a film.", "lab_check": "Against hydroxyls' measured O 1s shifts in eight crystalline hydroxides and oxyhydroxides, r²SCAN's were 14% (0.16 eV) off on average, mostly too small, which passes our bar of 25%. LAK's and HSE06's were 12% off. In amorphous InGaZnO₄, ZnGa₂O₄ and ZnAl₂O₄, seven separations of O 1s from a metal's line, less the same in that metal's own oxide, were 92% (0.23 eV) off in r²SCAN, which misses that bar, though the sources themselves scatter by 0.1 to 0.3 eV. The shifts of metal–metal bonds in GaSe and InSe had the right sign and were 33% too small, but are too few for a test. No shift at a vacancy or a hydride was checked.", "series": "XPS shifts: added H atoms in amorphous In–Zn oxide (In:Zn = 1:5)", "cell": {"name": "cell 3, site 145", "atoms_with_no_defect": "In12 Zn60 O78", "side_Å": 12.24, "film's_density_g/cm³": 5.92}, "charge": "−1", "hydrogen_is": "H on metal", "atoms_within_4_Å_of_the_defect_or_described_below,_by_their_numbers_in_this_cell,_xyz_in_Å": "H 150: 0.00 0.00 0.00; Zn 53: -1.38 0.85 -0.17; Zn 50: 1.24 1.04 -0.38; O 135: 2.52 -0.48 -0.07; O 145: -2.31 0.01 -1.67; Zn 70: 1.84 -1.76 1.33; O 75: -0.82 2.70 -0.67; O 122: 1.95 1.89 1.30; O 125: -2.59 1.07 1.30; O 108: 1.20 -0.80 2.88; Zn 52: 1.01 1.20 2.83; O 104: 0.57 -3.11 0.70; Zn 66: 0.24 -3.03 -1.15; O 144: 1.12 -2.01 -2.47; O 131: 1.96 2.27 -1.75; Zn 36: 2.78 -1.13 -1.86; Zn 34: -1.30 -3.16 1.22; Zn 68: -2.84 -1.86 -1.36; O 111: -2.93 -2.16 0.70; Zn 67: -0.64 -1.13 3.57; Zn 17: 3.65 0.90 0.75; O 120: -0.79 0.98 3.69", "about_this_form": ["This form came from a search for H on metal, which usually isn't the lowest at this charge: in r²SCAN a hydroxyl beside a metal–metal bond is often lower.", "The film doesn't go back once this defect is undone, so its changes include a lasting rearrangement."], "atoms": [{"line": "O 1s of atom 120", "is": "the most changed O within 4 Å", "neighbours_(and_how_many_O_each_metal_has)": "Zn at 2.00 Å (5 O), Zn at 2.01 Å (4 O), Zn at 2.11 Å (5 O), Zn at 2.12 Å (4 O), In at 2.24 Å (6 O)", "from_the_defect_Å": 3.9, "in_the_perfect_film": "Zn at 2.00 Å (5 O), Zn at 2.02 Å (5 O), Zn at 2.06 Å (4 O), Zn at 2.17 Å (5 O), In at 2.17 Å (6 O)", "moved_from_there_Å": 0.12, "initial-state_shift_in_r²SCAN_eV": -0.16, "of_which_the_change_from_the_perfect_film_eV": 0.52, "shift_with_the_hole_eV": {"r²SCAN": -0.17, "LAK": -0.17, "HSE06": -0.17}}, {"line": "Zn 2p of atom 53", "is": "the nearest metal to an H on metal", "neighbours": "O at 1.92, 1.95 and 2.00 Å; H at 1.63 Å; nearest metal Zn at 2.64 Å", "from_the_defect_Å": 1.63, "in_the_perfect_film": "O at 1.91, 2.02, 2.05 and 2.08 Å; nearest metal Zn at 2.70 Å", "moved_from_there_Å": 0.64, "initial-state_shift_in_r²SCAN_eV": 0.27, "of_which_the_change_from_the_perfect_film_eV": 0.12, "shift_with_the_hole_eV": {"r²SCAN": -0.03, "LAK": -0.09, "HSE06": -0.04}}], "other_atoms_within_4_Å": {"columns": "the atom (and its neighbours), its distance from the defect in Å, its initial-state shift in r²SCAN, and the change in that from the perfect film, in eV", "rows": ["Zn 50 (3 O and 1 H, was 4 O) 1.67 0.54 0.23", "O 135 (Zn4) 2.57 -0.32 -0.18", "O 145 (InZn3) 2.85 -0.11 -0.42", "Zn 70 (4 O) 2.87 -0.69 -0.44", "O 75 (InZn3, was InZn4) 2.90 -0.07 -0.39", "O 122 (Zn4) 3.01 0.01 0.18", "O 125 (Zn4) 3.09 -0.34 0.06", "O 108 (Zn4) 3.22 -0.51 -0.29", "Zn 52 (4 O, was 5 O) 3.23 -0.23 0.10", "O 104 (Zn4) 3.23 -0.46 0.16", "Zn 66 (4 O) 3.25 -0.32 -0.20", "O 144 (Zn4) 3.38 -0.15 -0.08", "O 131 (Zn4) 3.47 0.16 0.04", "Zn 36 (4 O) 3.54 -0.50 0.08", "Zn 34 (4 O) 3.63 -0.06 0.09", "Zn 68 (4 O) 3.66 -0.05 -0.19", "O 111 (InZn3) 3.71 0.51 0.04", "Zn 67 (5 O) 3.80 0.04 0.02", "Zn 17 (4 O) 3.83 -0.36 -0.03"]}, "initial-state_shifts_in_r²SCAN_of_the_cell's_78_O": {"mean_change_from_the_perfect_film_of_the_11_within_4_Å_eV": -0.03, "greatest_eV": {"here": 0.65, "at_the_same_sites_in_the_perfect_film": 0.75}, "number_over_+0.8_eV": {"here": 0, "at_the_same_sites_in_the_perfect_film": 0}}, "rough_addition_to_the_shifts_beside_the_defect_if_it_were_alone,_with_no_background_or_free_carriers,_as_a_point_charge_in_the_film's_calculated_static_permittivity_eV": -0.23, "mean_seconds_for_one_hole_on_16_vCPUs,_with_the_last_two_starting_from_r²SCAN's_orbitals": {"the start in PBEsol": 128, "r²SCAN": 232, "LAK": 328, "HSE06": 1558}, "run_times": ["r²SCAN ground state, with core levels and field gradients, in VASP, 2 runs (150 to 151 atoms): 382 to 383 s each on 16 vCPUs (AMD EPYC).", "single points with a core hole in r²SCAN, then LAK, then HSE06, in VASP, 2 runs (151 atoms): 2,249 s each on 16 vCPUs (AMD EPYC, Intel Xeon).", "LAK ground state, with core levels and field gradients, in VASP (151 atoms): 365 s on 16 vCPUs (Intel Xeon).", "HSE06 ground state, with core levels and field gradients, in VASP (151 atoms): 1,822 s on 16 vCPUs (Intel Xeon)."]}